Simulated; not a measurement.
{"formula": "FeRh4Ir", "space_group": "Pmmm", "property": "Mössbauer parameters", "of": {"nucleus": "193Ir"}, "method": {"name": "r²SCAN", "program": "dft", "known_error": "These runs use the DFT code's usual PAW data, as the ground state did."}, "notes": ["The hyperfine field rests on the calculated magnetic order, leaves out its orbital and dipolar parts, which can be as large, and isn't given as a value. It has hardly been tested at this nucleus, and may be several times off.", "Spin–orbit coupling is left out, which can move the gradients at and beside Ir. In our tests it moved some heavy elements' by next to nothing, and Bi's in Bi₂Se₃ by over half.", "The gradients are those of the magnetic state, whose order, uneven filling of the orbitals or slight distortion can give a site a gradient or an asymmetry that the structure's symmetry forbids.", "The remaining notes are on the crystal's structure and ground state.", "r²SCAN puts the magnetic metals Cr, Fe and Co too low in energy beside many of their compounds, so one that has been made can seem unstable, most of all where that element is among its competing phases.", "r²SCAN can give a metal moments that are too large, or that the real one lacks, and can choose the wrong order."], "structure": {"cell": {"a": 2.691, "b": 3.764, "c": 8.08}, "sites": [["Fe", "1a", 0, 0, 0], ["Rh", "2q", 0, 0, 0.3314], ["Rh", "2t", 0.5, 0.5, 0.1627], ["Ir", "1h", 0.5, 0.5, 0.5]], "relaxed_in": "r²SCAN", "starting_structure": "a calculated one from the Alexandria database"}, "values": {"sites": {"Ir": {"isomer_shift_mm_per_s": 0.66, "quadrupole_splitting_mm_per_s": -0.16, "Vzz_1e21_V_per_m2": -0.97, "asymmetry": 0.74, "Vzz_axis": "along c (towards a neighbouring Rh)", "contact_hyperfine_field_T": null}}}, "ground_state": {"method": "r²SCAN", "program": "dft", "energy_above_hull_meV_per_atom": 60, "magnetic_order": "antiferromagnetic"}, "notes_on_the_results": {"notes": ["The parameters are for atoms at rest. Velocities are for the γ ray of 73 keV. The splitting has the sign of eQVzz, for the ground level's tabulated quadrupole moment Q of +751 mb (Stone, IAEA, INDC(NDS)-0833, 2021).", "At Ir, a coarser mesh of k-points changes the quadrupole splitting by 0.04 mm/s.", "At Ir the calculation gives a contact hyperfine field of zero.", "By Löwdin's projections in the DFT code, Ir's d orbitals hold 7.83 electrons, and dxy + dx²−y² − (dxz + dyz)/2 − dz² is −0.06, with z along the axis of Vzz. These counts move charge from anions to cations, so they compare only between sites with like neighbours, and to about 0.03 electron. A positive imbalance makes Vzz more positive, but uneven p orbitals, which aren't counted, often outweigh it.", "The isomer shift is against Ir metal, from the density at the nucleus by a straight line that is fitted to the measured shifts of 7 sites. So few sites make the known error itself unsure, and five of them are complex ions, which we calculated in salts of our own choice."]}, "run_times": {"this_property": ["r²SCAN single point with electric field gradients (12 atoms, 1,152 k-points, spin-polarised): 79 s on 16 vCPUs (Intel Xeon).", "r²SCAN single point with electric field gradients on a coarser k-mesh as a check (12 atoms, 504 k-points, spin-polarised): 2.6 min on 4 vCPUs (Intel Xeon).", "r²SCAN single point (12 atoms, 504 k-points, spin-polarised): 41 s on 16 vCPUs (AMD EPYC).", "Together these used 43 vCPU-minutes."]}}